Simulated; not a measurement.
{"formula": "Cr7C3", "space_group": "Pnma", "property": "orbital make-up of the electronic states", "method": {"name": "r²SCAN, with Löwdin's projections of the states", "program": "our DFT code", "known_error": "In our tests on 61 crystals, our DFT code and VASP agreed within 0.05 eV on a centre and 1 point on a share nine times in ten, but another choice of orbitals often changes a share by 10 to 60% of itself, and typically moves a centre by 0.1 eV, or by 0.3 for an early metal's d and 0.7 for a metal's p."}, "notes": ["Our DFT code projects the states on free atoms' orbitals, made orthogonal by Löwdin's method, and our own script averages over energy, so counts and shares are approximate.", "A shell's centre is the mean energy of the middle 80% of its filled states, over all its element's atoms, and its marks are the means around their 10% and 90% points. Its count includes its share of the bonds, so a formally empty shell has one too.", "Energies are from the Fermi level, and states are counted down to −17 eV. A shell may have gaps between its marks, so its centre is a mean and needn't be a level. Weight in a distant band can pull a mark far out, and the centre too.", "Densities of states are of both spins, and are converged to about 5%, except beside narrow peaks and in dips. Those at the Fermi level are averaged over about 0.1 eV, so beside a steep edge they take in its tail.", "The rest of the states lies in shells that aren't named, such as most elements' outer s, or in no orbital, as between the atoms. Most metals' empty p shells aren't projected on, so their neighbours' counts and shares take in part of that weight.", "The remaining notes are on the crystal's structure and ground state.", "r²SCAN puts the magnetic metals Cr, Fe and Co too low in energy beside many of their compounds, so one that has been made can seem unstable, most of all where that element is among its competing phases.", "r²SCAN can give a metal moments that are too large, or that the real one lacks, and can choose the wrong order."], "caution": "The crystal's structure or ground state is in some doubt; see the notes after the results.", "values": {"filled_shells": {"Cr 3d": {"electrons_per_atom": 5.1, "centre_eV": -2.58, "lower_mark_eV": -6.2, "upper_mark_eV": -0.6}, "C 2p": {"electrons_per_atom": 3.3, "centre_eV": -5.21, "lower_mark_eV": -6.9, "upper_mark_eV": -2.9}}, "states_at_the_fermi_level_per_eV_per_atom": 0.66, "mean_states_per_eV_per_atom_in_ranges_from_the_fermi_level": {"−1.5 to 0 eV": 0.77, "−0.3 to 0 eV": 0.68, "0 to 0.3 eV": 0.81, "0 to 1.5 eV": 0.93}, "shares_at_the_fermi_level_percent": {"Cr 3d": 93, "C 2p": 4, "the rest": 3}, "states_at_the_fermi_level_per_eV_per_atom_of_its_element": {"Cr 3d": 0.88, "C 2p": 0.081}}, "structure": {"cell": {"a": 4.514, "b": 6.964, "c": 11.966}, "sites": [["Cr", "4c", 0.0522, 0.25, 0.1233], ["Cr", "4c", 0.2567, 0.25, 0.7029], ["Cr", "4c", 0.2678, 0.25, 0.9159], ["Cr", "8d", 0.0534, 0.0649, 0.3107], ["Cr", "8d", 0.251, 0.0646, 0.5189], ["C", "4c", 0.465, 0.25, 0.0629], ["C", "8d", 0.0374, 0.0328, 0.8476]], "relaxed_in": "r²SCAN", "starting_structure": "a measured one from the Crystallography Open Database"}, "ground_state": {"method": "r²SCAN", "program": "our DFT code", "energy_above_hull_meV_per_atom": 76, "magnetic_order": "antiferromagnetic"}, "notes_on_the_results": {"notes": ["Within 1.5 eV of the Fermi level the density of states, per eV and atom and averaged over about 0.1 eV, is highest (1.20) at the lower end of that range. Within 1.5 eV of the Fermi level it is lowest (0.56) at −0.45 eV.", "The remaining notes are on the crystal's structure and ground state.", "In its magnetic order, a distortion shifts atoms by up to 0.02 Å, which is averaged out in the structure that is given."]}, "run_times": {"this_property": ["Our DFT code, r²SCAN single point with density of states (80 atoms, 72 k-points, 540-point k-mesh for the density of states, spin-polarised): 32 min on 16 vCPUs (AMD EPYC)."]}}